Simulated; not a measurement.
{"formula": "Sr3MoO6", "space_group": "P2_1/c", "property": "point defect", "of": {"defect": "Cl on O's site", "site_is_one_of": [["O", "4e", 0.1805, 0.0465, 0.2828], ["O", "4e", 0.2752, 0.6727, 0.0449], ["O", "4e", 0.3989, 0.2369, 0.0646]]}, "method": {"name": "HSE06 supercell at one k-point, with the atoms held where r²SCAN left them after a search in PBEsol, and corrected for its size", "program": "VASP 6.6.1, with our DFT code for the band gap and the permittivities, and pydefect 0.10.1 for the correction", "known_error": "Twenty donors' levels were 0.13 eV from measured ones on average, but the eight deeper than 0.1 eV were 0.3 off and the worst 1.2."}, "notes": ["Charges from +1 to −1 were calculated, in a supercell of 80 atoms whose images lie 11.6 Å apart. There, at one mean-value k-point, away from Γ, VASP relaxed twelve defect structures with PBEsol, and then, with r²SCAN, the best at each charge that the defect held. A relaxation stops, often at its first step in the second functional, once it is predicted to gain under 4 meV more in the first or 8 meV in the second, and that gain is counted. One that runs out of steps may have up to 50 meV left. The size correction (after Kumagai and Oba) uses a static permittivity of 21 to 29 by axis.", "Only the nearest neighbours are listed, so longer bonds may be left out.", "In such a compound of Mo, HSE06's gap may be too wide as well as too narrow, and the levels' depths err with it.", "The remaining notes are on the crystal's structure and ground state.", "The gap in r²SCAN is typically 20 to 30% too narrow, by our tests."], "caution": "Some of these results are doubtful; see the notes after them.", "structure": {"cell": {"a": 5.809, "b": 6.07, "c": 10.154, "beta": 124.84}, "sites": [["Sr", "2a", 0, 0, 0], ["Sr", "4e", 0.2598, 0.0532, 0.7453], ["Mo", "2d", 0.5, 0, 0.5], ["O", "4e", 0.1805, 0.0465, 0.2828], ["O", "4e", 0.2752, 0.6727, 0.0449], ["O", "4e", 0.3989, 0.2369, 0.0646]], "relaxed_in": "r²SCAN", "starting_structure": "a calculated one from the Alexandria database"}, "values": {"host_band_gap_eV": 3.69, "stable_charges": null, "transition_levels": [{"charges": "+1/0", "above_valence_band_eV": null, "below_conduction_band_eV": null}]}, "ground_state": {"method": "r²SCAN", "program": "our DFT code", "energy_above_hull_meV_per_atom": 13, "magnetic_order": "none"}, "notes_on_the_results": {"notes": ["VASP then ran HSE06 on two of the defect's structures and on the perfect cell, with the atoms held. Those are the states that were stable in r²SCAN or might become so, and the hybrid hasn't tested any other charge. The valence-band top is the perfect cell's highest level, moved by r²SCAN's step from its k-point to the true top, and the gap of 3.7 eV is HSE06's by our DFT code.", "The study in r²SCAN has these doubts. At a charge of +1 the search missed a lower structure, that of the next charge, so its energy and levels aren't settled. That charge may be the lowest in mid-gap, so the energy there isn't settled. By this method an electron also traps itself in the perfect crystal, by 0.37 eV, so no more than the rest of its depth binds it to the defect. The hybrid ran only on its structures, so a level beside a charge of +1 isn't settled here either.", "As the Fermi level rises through the gap, the defect's charge seems to go from +1 to 0. (+1/0) isn't settled, and came out 3.00 eV above the valence-band top and 0.69 eV below the conduction-band bottom. No negative state was found to be stable in the gap (but no starting structure put a second electron into the first one's distortion).", "Counting from the valence-band top, the study from r²SCAN's energies, in the same gap, has (+1/0) at 1.96 eV. That study's energy at a charge of 0 isn't plain r²SCAN's, whose self-interaction tends to spread a carrier. The trapped electron's energy is taken from its orbital, as calculated in the same structure without that carrier. Not all of that study's levels are settled.", "At a charge of +1, it has 1 Mo at 2.59 Å, 3 Sr at 2.69 to 2.84 Å and 4 O at 2.92 to 2.99 Å, where O had 1 Mo at 1.93 Å, 3 Sr at 2.45 to 2.54 Å and 4 O at 2.71 to 2.75 Å, and lies 0.4 Å off the site. At a charge of 0, with one unpaired electron and 80% of the atoms' spin on one Mo, it has 1 Mo at 2.56 Å, 5 Sr at 2.75 to 3.17 Å and 7 O at 2.83 to 3.11 Å, where O had 1 Mo at 1.93 Å, 3 Sr at 2.45 to 2.54 Å and 3 O at 2.71 to 2.75 Å, and lies 0.6 Å off the site, and one Sr atom has moved 0.9 Å away from the defect's site.", "With self-interaction taken out, the study in r²SCAN traps an electron 1.73 eV from the conduction-band bottom, at a charge of 0. Methods can differ by half an eV or more on such a carrier, even on one structure.", "It didn't settle on every site, so a lower one may have been missed. At a charge of −1 the extra electrons spread widely from each of the search's usual starting structures that settled in PBEsol, whose conduction band lies too low. So three distorted starting structures were relaxed again at a k-point where that band lies 0.10 eV higher. None gave a settled structure with those electrons localised in the gap. A DX centre isn't ruled out.", "The remaining notes are on the crystal's structure and ground state.", "The crystal lies 13 meV per atom above another structure of this formula, one built by analogy with a form of Sr₃WO₆, in space group P1."]}, "run_times": {"this_property": ["Our DFT code, r²SCAN single point (20 atoms, 36 k-points): 10 s on 4 vCPUs (AMD EPYC).", "Our DFT code, HSE06 single point with band energies (20 atoms, 36 k-points, bands at 5 k-points): 2.2 min on 16 vCPUs (AMD EPYC).", "Our DFT code, r²SCAN single point with band energies (20 atoms, 64 k-points, bands at 4 k-points): 16 s on 4 vCPUs (AMD EPYC).", "Our DFT code, r²SCAN DFPT Γ-point phonons, permittivity and Born charges with their ground state (20 atoms, 60 k-points, further k-points of its own for the field's response): 72 s on 16 vCPUs (AMD EPYC).", "pydefect, finite-size charge corrections, 16 runs: 2 to 3 s each on 4 vCPUs (AMD EPYC), summing to 43 s.", "Its runs, timed or not, include those on the perfect crystal, and the semilocal search for the defect's structures."]}}